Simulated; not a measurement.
{"formula": "RuRh4Ga5", "space_group": "P4/mmm", "property": "relaxed structure and formation energy", "method": {"name": "r²SCAN", "program": "dft", "known_error": "On alloys and other crystals with few anions or none in our tests, it missed measured formation enthalpies by 0.05 eV per atom and volumes by 1.5% on average. Its competing phases and elements may have used any of our builds. Put on one zero, their energies agreed within 0.13 meV per atom in nine of ten, but about one magnetic run in fifty ended in another state."}, "notes": ["A learned potential took the relaxation's first steps, and DFT finished it. No distortion of lower symmetry was looked for, except any that an order of spins or orbitals brings, so the crystal may be unstable against one.", "The hull is built from a list of measured and predicted phases of these elements, in the same method. Most of those were relaxed by a learned potential and then loosely by DFT, which in a few left the potential's cell as it was.", "In our tests the cohesive energies of 22 transition metals missed by 0.4 eV per atom on average, and a compound carries its elements' errors in proportion.", "The states at the Fermi level are averaged over about 0.1 eV.", "A label such as Rh1 counts that element's sites, in the structure's order.", "The formation energy is relative to hcp Ru, fcc Rh and α-Ga.", "Our list of phases has no other structure of this formula, so none was compared."], "values": {"formation_energy_eV_per_atom": -0.672, "energy_above_hull_meV_per_atom": 14, "cohesive_energy_eV_per_atom": 4.9, "band_gap_eV": 0.0, "states_at_fermi_level_per_eV_per_atom": 0.23, "unenhanced_sommerfeld_coefficient_mJ_per_K2_per_mol_of_atoms": 0.55, "density_g_per_cm3": 10.58, "volume_Å3_per_atom": 13.51, "magnetic_order": "none", "dimensions_of_bonding": 3, "is_polar": false, "nearest_neighbours_Å": {"Rh–Ga": 2.57, "Ru–Ga": 2.57}, "neighbours": {"Ru": "8 Ga at 2.57 Å, 4 Ru at 3.01 Å and 2 Rh at 3.01 Å", "Rh1": "8 Ga (4 at 2.57 and 4 at 2.64 Å), 5 Rh (1 at 2.98 and 4 at 3.01 Å) and 1 Ru at 3.01 Å", "Rh2": "8 Ga (4 at 2.60 and 4 at 2.62 Å) and 6 Rh (2 at 2.98 and 4 at 3.01 Å)", "Ga1": "8 Rh at 2.60 Å and 6 Ga (4 at 3.01 and 2 at 3.02 Å)", "Ga2": "4 Ru at 2.57 Å, 4 Rh at 2.64 Å and 6 Ga (1 at 2.88, 4 at 3.01 and 1 at 3.02 Å)", "Ga3": "8 Rh (4 at 2.57 and 4 at 2.62 Å) and 6 Ga (4 at 3.01 and 2 at 3.02 Å)"}, "lowest_mixture_of_other_formulas": [{"formula": "RuRh5Ga6", "space_group": "Immm", "share_of_atoms": 0.6, "formation_energy_eV_per_atom": -0.695, "structure_is_from": "Alexandria"}, {"formula": "RuRh3Ga4", "space_group": "P4/mmm", "share_of_atoms": 0.4, "formation_energy_eV_per_atom": -0.673, "structure_is_from": "Alexandria"}], "energy_above_that_mixture_meV_per_atom": 14}, "structure": {"cell": {"a": 3.005, "c": 14.964}, "sites": [["Ru", "1a", 0, 0, 0], ["Rh", "2g", 0, 0, 0.2013], ["Rh", "2g", 0, 0, 0.4003], ["Ga", "1d", 0.5, 0.5, 0.5], ["Ga", "2h", 0.5, 0.5, 0.0962], ["Ga", "2h", 0.5, 0.5, 0.2981]], "relaxed_in": "r²SCAN", "before_relaxation": {"source": "a calculated one from the Open Quantum Materials Database", "space_group": "P4/mmm", "cell": {"a": 3.034, "c": 15.118}, "sites": [["Ru", "1a", 0, 0, 0], ["Rh", "2g", 0, 0, 0.201], ["Rh", "2g", 0, 0, 0.4002], ["Ga", "1d", 0.5, 0.5, 0.5], ["Ga", "2h", 0.5, 0.5, 0.096], ["Ga", "2h", 0.5, 0.5, 0.2979]]}}, "notes_on_the_results": {"notes": ["The relaxed crystal is itself among the listed phases, one from OQMD.", "No lower state came from starting with parallel or opposed spins."]}, "run_times": {"relaxation_and_ground_state": ["The learned potential PET-MAD, first guess at the structure, which DFT may not use (10 atoms): 12 s on 4 vCPUs (AMD EPYC).", "r²SCAN single point, 6 runs (10 atoms): from 9 s (288 k-points, light settings) to 17 s (288 k-points, spin-polarised, light settings) on 4 vCPUs (AMD EPYC), summing to 84 s.", "r²SCAN single point, 4 runs (20 atoms, 144 k-points, spin-polarised, light settings): 12 to 19 s each on 16 vCPUs (AMD EPYC), summing to 57 s.", "r²SCAN relaxation (10 atoms, 288 k-points, 4 steps): 19 s on 4 vCPUs (AMD EPYC).", "r²SCAN single point with band energies (10 atoms, 324 k-points, bands at 169 k-points): 8 s on 16 vCPUs (AMD EPYC).", "Together these used 25 vCPU-minutes."]}}